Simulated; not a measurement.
{"series": "Loss of an alkene from NHiPr in MMe3(NHiPr), in the gas", "what_changes": "the central atom, M", "about": "These values are gathered from the members' own records, and the series may have further members that aren't given here. A pair of members is compared in the methods that have both. The methods disagree on it if two put it in opposite orders, each by more than any stated margin, and it's otherwise too close to tell if one is within that margin. Signs are counted likewise. A percentage is null where the mean size is within the margin. Agreement between methods doesn't show that they're right.", "quantities": [{"quantity": "the reaction's enthalpy at 298 K, in kJ/mol", "methods_and_checks": ["Single points, in Gaussian bases, on PBE0-D3(BJ) structures, with shared vibrational and spin–orbit terms. CCSD(T) is in a triple-zeta basis, with MP2's correction to quadruple zeta. A member may never have been made. The check that follows covers only the members that are marked as within it. On 16 measured enthalpies of reductive elimination (of H2, CH4, SiH4 or a halogen, mostly from groups 13 and 14), ωB97M-V is off by a mean of 11 kJ/mol (3.7%), and passes the marks that were set beforehand."], "members": [{"member": "SiMe3(NHiPr)", "ωB97M-V": 66.5, "PBE0-D3(BJ)": 76.6, "r²SCAN-D4": 67.5, "ωB97M(2)": 68.4, "CCSD(T)": 64.4}, {"member": "GeMe3(NHiPr)", "ωB97M-V": 65.0, "PBE0-D3(BJ)": 74.4, "r²SCAN-D4": 65.8, "ωB97M(2)": 67.3, "CCSD(T)": 63.7}, {"member": "SnMe3(NHiPr)", "ωB97M-V": 65.1, "PBE0-D3(BJ)": 74.3, "r²SCAN-D4": 66.1, "ωB97M(2)": 67.7, "CCSD(T)": 64.4}], "agreement": {"margin": 4.0, "all methods": {"on_each_member's_sign": {"agree": 3, "disagree": 0}, "on_each_pair's_order": {"agree": 0, "disagree": 0, "too_close_to_tell": 3}}, "PBE0-D3(BJ) against ωB97M-V": {"on_each_member's_sign": {"agree": 3, "disagree": 0}, "on_each_pair's_order": {"agree": 0, "disagree": 0, "too_close_to_tell": 3}, "mean_difference": 9.57, "mean_absolute_difference_as_percent_of_the_mean_size": 14.6, "mean_absolute_difference_in_changes_between_members_as_percent_of_their_mean_size": null}, "r²SCAN-D4 against ωB97M-V": {"on_each_member's_sign": {"agree": 3, "disagree": 0}, "on_each_pair's_order": {"agree": 0, "disagree": 0, "too_close_to_tell": 3}, "mean_difference": 0.933, "mean_absolute_difference_as_percent_of_the_mean_size": 1.4, "mean_absolute_difference_in_changes_between_members_as_percent_of_their_mean_size": null}, "ωB97M(2) against ωB97M-V": {"on_each_member's_sign": {"agree": 3, "disagree": 0}, "on_each_pair's_order": {"agree": 0, "disagree": 0, "too_close_to_tell": 3}, "mean_difference": 2.27, "mean_absolute_difference_as_percent_of_the_mean_size": 3.5, "mean_absolute_difference_in_changes_between_members_as_percent_of_their_mean_size": null}, "CCSD(T) against ωB97M-V": {"on_each_member's_sign": {"agree": 3, "disagree": 0}, "on_each_pair's_order": {"agree": 0, "disagree": 0, "too_close_to_tell": 3}, "mean_difference": -1.37, "mean_absolute_difference_as_percent_of_the_mean_size": 2.1, "mean_absolute_difference_in_changes_between_members_as_percent_of_their_mean_size": null}}}, {"quantity": "the saddle point's enthalpy over the separate reactants at 298 K, in kJ/mol", "methods_and_checks": ["Single points, in Gaussian bases, on PBE0-D3(BJ) structures, with shared vibrational and spin–orbit terms. CCSD(T) is in a triple-zeta basis, with MP2's correction to quadruple zeta. A member may never have been made. The check that follows covers only the members that are marked as within it. A check on 9 measured activation energies (of β-hydride elimination from alkyls of B, Al and Ga, and of the decay of SiH4, Si2H6 and GeH4) missed its marks, as only 5 gave a saddle in PBE0. With ωB97M-V added for such saddles, 9 of the same cases give one, and ωB97M-V is off by a mean of 10 kJ/mol (6.3%), and most on Si2H6, whose saddle lies under its products. Its changes between like molecules are 83% off, and too few are clear for a verdict."], "members": [{"member": "SiMe3(NHiPr)", "ωB97M-V": 286.0, "PBE0-D3(BJ)": 280.0, "r²SCAN-D4": 276.0, "ωB97M(2)": 288.8, "CCSD(T)": 288.8}, {"member": "GeMe3(NHiPr)", "ωB97M-V": 267.0, "PBE0-D3(BJ)": 260.1, "r²SCAN-D4": 256.3, "ωB97M(2)": 270.1, "CCSD(T)": 269.2}, {"member": "SnMe3(NHiPr)", "ωB97M-V": 264.7, "PBE0-D3(BJ)": 253.4, "r²SCAN-D4": 248.7, "ωB97M(2)": 267.1, "CCSD(T)": 265.2}], "agreement": {"margin": 4.0, "all methods": {"on_each_member's_sign": {"agree": 3, "disagree": 0}, "on_each_pair's_order": {"agree": 2, "disagree": 0, "too_close_to_tell": 1}}, "PBE0-D3(BJ) against ωB97M-V": {"on_each_member's_sign": {"agree": 3, "disagree": 0}, "on_each_pair's_order": {"agree": 2, "disagree": 0, "too_close_to_tell": 1}, "mean_difference": -8.07, "mean_absolute_difference_as_percent_of_the_mean_size": 3.0, "mean_absolute_difference_in_changes_between_members_as_percent_of_their_mean_size": 24.9}, "r²SCAN-D4 against ωB97M-V": {"on_each_member's_sign": {"agree": 3, "disagree": 0}, "on_each_pair's_order": {"agree": 2, "disagree": 0, "too_close_to_tell": 1}, "mean_difference": -12.2, "mean_absolute_difference_as_percent_of_the_mean_size": 4.5, "mean_absolute_difference_in_changes_between_members_as_percent_of_their_mean_size": 28.2}, "ωB97M(2) against ωB97M-V": {"on_each_member's_sign": {"agree": 3, "disagree": 0}, "on_each_pair's_order": {"agree": 2, "disagree": 0, "too_close_to_tell": 1}, "mean_difference": 2.77, "mean_absolute_difference_as_percent_of_the_mean_size": 1.0, "mean_absolute_difference_in_changes_between_members_as_percent_of_their_mean_size": 3.3}, "CCSD(T) against ωB97M-V": {"on_each_member's_sign": {"agree": 3, "disagree": 0}, "on_each_pair's_order": {"agree": 2, "disagree": 0, "too_close_to_tell": 1}, "mean_difference": 1.83, "mean_absolute_difference_as_percent_of_the_mean_size": 0.7, "mean_absolute_difference_in_changes_between_members_as_percent_of_their_mean_size": 10.8}}}]}